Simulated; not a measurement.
{"formula": "Ca2NpS4", "space_group": "Pbam", "property": "orbital make-up of the electronic states", "method": {"name": "r²SCAN, with Löwdin's projections of the states", "program": "our DFT code", "known_error": "In our tests on 61 crystals, our DFT code and VASP agreed within 0.05 eV on a centre and 1 point on a share nine times in ten, but another choice of orbitals often changes a share by 10 to 60% of itself, and typically moves a centre by 0.1 eV, or by 0.3 for an early metal's d and 0.7 for a metal's p."}, "notes": ["Our DFT code projects the states on free atoms' orbitals, made orthogonal by Löwdin's method, and our own script averages over energy, so counts and shares are approximate.", "A shell's centre is the mean energy of the middle 80% of its filled states, over all its element's atoms, and its marks are the means around their 10% and 90% points. Its count includes its share of the bonds, so a formally empty shell has one too.", "Energies are from the valence-band top, and states are counted down to −12 eV, or −17 for Np 6d and S 3p. A shell may have gaps between its marks, so its centre is a mean and needn't be a level. Weight in a distant band can pull a mark far out, and the centre too.", "In reality the 5f states of Np are much changed by spin–orbit coupling and by correlation, which are left out, so their figures are only a rough guide.", "The shares of the highest filled and the lowest empty state are means over any states that are degenerate with them. Those within 0.3 eV can differ, since a flatter band nearby can outweigh that state.", "The rest of the states lies in shells that aren't named, such as most elements' outer s, or in no orbital, as between the atoms. Most metals' empty p shells aren't projected on, so their neighbours' counts and shares take in part of that weight.", "The empty d shell of Ca is projected on for the shares, and not for the counts.", "The d shells of Ca and Np are wide enough to take in part of the neighbours' states, so their weight in the filled states can be too high.", "The remaining notes are on the crystal's structure and ground state.", "A partly filled 5f shell has several states in r²SCAN, and a calculation can end in one that is up to 0.1 eV per atom above the lowest, with another gap and another ranking of the magnetic orders.", "The ground state's moments on neptunium are the spins alone, without the orbital moments that spin–orbit coupling brings. The real moments on neptunium, and their order, may be quite different, or they may vanish.", "r²SCAN puts the filled 5f levels of neptunium too high and the empty ones too low, so the real gap may be much wider than r²SCAN's.", "r²SCAN can choose the wrong magnetic order, or give one to a crystal that really has none."], "caution": "The crystal's structure or ground state is in some doubt; see the notes after the results.", "values": {"filled_shells": {"Np 6d": {"electrons_per_atom": 2.3, "centre_eV": null, "lower_mark_eV": null, "upper_mark_eV": -1.9}, "Np 5f": {"electrons_per_atom": 3.9, "centre_eV": -0.97, "lower_mark_eV": -2.3, "upper_mark_eV": -0.3}, "S 3p": {"electrons_per_atom": 4.9, "centre_eV": -2.35, "lower_mark_eV": -3.6, "upper_mark_eV": -1.2}}, "shares_within_0.3_eV_of_the_valence_band_top_percent": {"Np 5f": 63, "S 3p": 33, "Ca 3d": 2, "the rest": 2}, "shares_within_0.3_eV_of_the_conduction_band_bottom_percent": {"Np 5f": 86, "S 3p": 8, "Ca 3d": 3, "Np 6d": 2, "the rest": 2}, "shares_of_the_highest_filled_state_percent": {"Np 5f": 58, "S 3p": 38, "Ca 3d": 2, "the rest": 1}, "shares_of_the_lowest_empty_state_percent": {"Np 5f": 93, "S 3p": 3, "Ca 3d": 2, "the rest": 2}, "other_spins_edge_below_the_valence_band_top_eV": 0.86, "other_spins_edge_above_the_conduction_band_bottom_eV": 0.91, "top_and_bottom_have_opposite_spins": false}, "structure": {"cell": {"a": 7.033, "b": 11.957, "c": 4.062}, "sites": [["Ca", "4g", 0.0874, 0.3164, 0], ["Np", "2b", 0, 0, 0.5], ["S", "4g", 0.2476, 0.045, 0], ["S", "4h", 0.13, 0.7912, 0.5]], "relaxed_in": "r²SCAN", "starting_structure": "a calculated one from the Alexandria database"}, "ground_state": {"method": "r²SCAN", "program": "our DFT code", "energy_above_hull_meV_per_atom": 53, "magnetic_order": "ferromagnetic", "kind_of_order_is_decided_in_this_method": false}, "notes_on_the_results": {"notes": ["Part of Np 6d lies far down, among the s bands, which pull its lower mark down to −12.2 eV, and can pull its centre too, which comes out at −4.52 eV, so neither is given as a value.", "The remaining notes are on the crystal's structure and ground state.", "The magnetic order is undecided, since the lowest states are too close to rank with confidence.", "The gap depends on the order: in r²SCAN and on the same k-points, another state, with opposed spins and no net moment, has a gap that is 0.12 eV wider."]}, "run_times": {"this_property": ["Our DFT code, r²SCAN single point with density of states, 2 runs (14 atoms, 84 k-points, 560-point k-mesh for the density of states, spin-polarised): 59 to 62 s each on 16 vCPUs (Intel Xeon).", "Of these, the runs added for the analysis of the shells (methods run: r²SCAN) used 17 vCPU-minutes.", "Of these, the runs added for the analysis of the band edges (methods run: r²SCAN) used 16 vCPU-minutes.", "A calculation may also rest on runs that weren't added for it."]}}